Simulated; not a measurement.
{"formula": "Sc2ZrGa4", "space_group": "I4/mmm", "property": "relaxed structure and formation energy", "method": {"name": "r²SCAN", "program": "dft", "known_error": "On alloys and other crystals with few anions or none in our tests, it missed measured formation enthalpies by 0.05 eV per atom and volumes by 1.5% on average. Its competing phases and elements may have used any of our builds. Put on one zero, their energies agreed within 0.13 meV per atom in nine of ten, but about one magnetic run in fifty ended in another state."}, "notes": ["A learned potential took the relaxation's first steps, and DFT finished it. No distortion of lower symmetry was looked for, except any that an order of spins or orbitals brings, so the crystal may be unstable against one.", "The hull is built from a list of measured and predicted phases of these elements, in the same method. Most of those were relaxed by a learned potential and then loosely by DFT, which in a few left the potential's cell as it was.", "In our tests the cohesive energies of 22 transition metals missed by 0.4 eV per atom on average, and a compound carries its elements' errors in proportion.", "The states at the Fermi level are averaged over about 0.1 eV.", "The formation energy is relative to hcp Sc (ferromagnetic in r²SCAN, unlike the real metal; the moments lower that metal by about 40 meV per Sc atom), ω-Zr (lower in r²SCAN than its usual form) and α-Ga.", "Our list of phases has no other structure of this formula, so none was compared."], "structure": {"cell": {"a": 6.625, "c": 5.948}, "sites": [["Sc", "4d", 0, 0.5, 0.25], ["Zr", "2a", 0, 0, 0], ["Ga", "8h", 0.3061, 0.3061, 0]], "relaxed_in": "r²SCAN", "before_relaxation": {"source": "a calculated one from the Alexandria database", "space_group": "I4/mmm", "cell": {"a": 6.667, "c": 5.982}, "sites": [["Sc", "4d", 0, 0.5, 0.25], ["Zr", "2a", 0, 0, 0], ["Ga", "8h", 0.3046, 0.3046, 0]]}}, "values": {"formation_energy_eV_per_atom": -0.593, "energy_above_hull_meV_per_atom": 86, "cohesive_energy_eV_per_atom": 4.18, "band_gap_eV": 0.0, "states_at_fermi_level_per_eV_per_atom": 0.63, "unenhanced_sommerfeld_coefficient_mJ_per_K2_per_mol_of_atoms": 1.48, "density_g_per_cm3": 5.85, "volume_Å3_per_atom": 18.65, "magnetic_order": "none", "list_of_orders": [{"order": "parallel spins", "energy_meV_per_magnetic_atom": -3.3}, {"order": "no moments", "energy_meV_per_magnetic_atom": 0}], "dimensions_of_bonding": 3, "is_polar": false, "nearest_neighbours_Å": {"Ga–Ga": 2.57, "Sc–Ga": 2.82, "Zr–Ga": 2.87}, "neighbours": {"Sc": "8 Ga at 2.82 Å, 2 Sc at 2.97 Å and 4 Zr at 3.63 Å", "Zr": "12 Ga (4 at 2.87 and 8 at 3.49 Å) and 8 Sc at 3.63 Å", "Ga": "4 Ga (2 at 2.57 and 2 at 3.15 Å), 4 Sc at 2.82 Å and 3 Zr (1 at 2.87 and 2 at 3.49 Å)"}, "lowest_mixture_of_other_formulas": [{"formula": "Sc3Ga5", "space_group": "Pnma", "share_of_atoms": 0.571, "formation_energy_eV_per_atom": -0.655, "structure_is_from": "the Materials Project"}, {"formula": "ZrGa", "space_group": "I4_1/amd", "share_of_atoms": 0.286, "formation_energy_eV_per_atom": -0.724, "structure_is_from": "the Materials Project"}, {"formula": "ScGa", "space_group": "Cmcm", "share_of_atoms": 0.143, "formation_energy_eV_per_atom": -0.683, "structure_is_from": "the Materials Project"}], "energy_above_that_mixture_meV_per_atom": 86}, "notes_on_the_results": {"notes": ["This is the lowest state found from six collinear starts. The list's distances and energies, per Zr, are from rougher runs with fewer k-points, on the structure relaxed from parallel spins. With the two compared states relaxed and with the full k-points, the lowest of them loses its moments."]}, "run_times": {"relaxation_and_ground_state": ["The learned potential PET-MAD, first guess at the structure, which DFT may not use (7 atoms): 12 s on 4 vCPUs (AMD EPYC).", "r²SCAN single point, 10 runs: from 4 s (7 atoms, 256 k-points, light settings) to 1.9 min (14 atoms, 128 k-points, spin-polarised, light settings) on 4 vCPUs, summing to 3.5 min.", "r²SCAN single point (14 atoms, 128 k-points, spin-polarised, light settings): 82 s on 16 vCPUs (Intel Xeon).", "r²SCAN relaxation, 2 runs (7 atoms, 7×7×7 k-mesh, spin-polarised, 5 steps): 11 s each on 16 vCPUs (Intel Xeon).", "r²SCAN single point with band energies (7 atoms, 7×7×7 k-mesh, bands at 163 k-points): 17 s on 4 vCPUs (Intel Xeon).", "Together these used 44 vCPU-minutes."]}}